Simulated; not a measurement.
{"formula": "CrNbTe4", "space_group": "P2/m", "property": "one free layer's structure and bands, and the energy to peel it off the crystal", "method": {"name": "r²SCAN+rVV10", "program": "dft", "known_error": "Layers with moments or a Hubbard U are all but untested against measurement, and in our tests of r²SCAN+rVV10 on others its exfoliation energies lay within the wide scatter of measurements for three crystals and 35% under the one measurement for a fourth, and of gapless layers only graphene has been compared, whose work function it put 0.3 eV too low."}, "notes": ["The layer's values leave out spin–orbit coupling.", "The free layer keeps the order of spins that it has within the crystal, and no other was tried.", "r²SCAN can give a metal moments that the real one lacks, so the layer's may be false, and so may the bands that it has with them.", "The shortest contact between the crystal's layers is Te–Te.", "The layer was relaxed with about 14 Å of vacuum between its images, keeping its symmetry, and wasn't tested for distortions or unstable vibrations. Its cell is converged to about 0.3% by its stress, with any steps made between relaxations in fixed cells.", "The space group and the ground state are the bulk crystal's, as are the sizes of the errors in the later notes, though their warnings about the method hold for the layer too.", "The remaining notes are on the crystal's structure and ground state.", "r²SCAN+rVV10 can give a metal moments that are too large, or that the real one lacks, and can choose the wrong order."], "caution": "Some of these results are doubtful; see the notes after them.", "values": {"exfoliation_energy_meV_per_Å2": 21.1, "exfoliation_energy_meV_per_atom": 85, "exfoliation_energy_from_a_better_stacking_meV_per_Å2": 21.3, "layer_band_gap_eV": 0.0, "layer_states_at_fermi_level_per_eV_per_atom": 0.19, "layer_band_overlap_eV": 0.15, "layer_work_function_eV": 4.85, "layer_magnetic_order": "antiferromagnetic", "layer_thickness_between_outermost_nuclei_Å": 3.52, "layer_strain_when_freed_percent": {"least": -0.6, "greatest": -0.5}, "layer_spacing_in_the_crystal_Å": 6.81, "shortest_contact_between_layers_Å": 3.99}, "structure": {"free_layer": {"layer_group_in_its_standard_setting": "p2/m11", "cell": {"a": 3.734, "b": 12.831, "gamma": 90.0}, "columns": ["element", "x", "y", "height_Å", "moment_within_its_sphere_μB"], "atoms": [["Cr", 0.0, 0.0, 0.0, -2.94], ["Cr", 0.0, 0.5, 0.0, 2.94], ["Nb", 0.5, 0.25, 0.0, 0.0], ["Nb", 0.5, 0.75, 0.0, 0.0], ["Te", 0.0, 0.1615, -1.758, 0.04], ["Te", 0.0, 0.6615, -1.758, -0.04], ["Te", 0.5, 0.4211, -1.708, -0.07], ["Te", 0.5, 0.9211, -1.708, 0.07], ["Te", 0.5, 0.0789, 1.708, 0.07], ["Te", 0.5, 0.5789, 1.708, -0.07], ["Te", 0.0, 0.3385, 1.758, -0.04], ["Te", 0.0, 0.8385, 1.758, 0.04]], "relaxed_in": "r²SCAN+rVV10"}, "bulk_crystal": {"cell": {"a": 6.457, "b": 3.751, "c": 6.807, "beta": 90.21}, "sites": [["Cr", "1a", 0, 0, 0], ["Nb", "1e", 0.5, 0.5, 0], ["Te", "2m", 0.3233, 0, 0.7423], ["Te", "2n", 0.1596, 0.5, 0.2476]], "relaxed_in": "r²SCAN+rVV10", "starting_structure": "a calculated one from the Alexandria database"}}, "ground_state": {"method": "r²SCAN+rVV10", "program": "dft", "energy_above_hull_meV_per_atom": 50, "magnetic_order": "antiferromagnetic"}, "notes_on_the_results": {"notes": ["By an estimate from runs of rigid layers, the crystal would gain 0.2 meV/Å² by sliding its layers to another stacking.", "The layer's bands overlap only slightly, and the method makes gaps too narrow, so the real layer may have one.", "The cell given is the layer's magnetic one, with 2 times the area of its chemical cell.", "The remaining notes are on the crystal's structure and ground state.", "Spin–orbit coupling takes the ground state's density of states at the Fermi level from 0.23 to 0.29 per eV per atom."]}, "run_times": {"this_property": ["r²SCAN+rVV10 single point, 11 runs (12 atoms, spin-polarised): from 30 s (75 k-points, cell with vacuum) to 2.2 min (750 k-points) on 16 vCPUs (AMD EPYC), summing to 14 min.", "r²SCAN+rVV10 relaxation in a fixed cell, 4 runs (12 atoms, 75 k-points, spin-polarised, cell with vacuum): from 40 s (4 steps) to 46 s (5 steps) on 16 vCPUs (AMD EPYC), summing to 2.9 min.", "r²SCAN+rVV10 single point with band energies, 3 runs (12 atoms, 75 k-points, spin-polarised, cell with vacuum): from 35 s (bands at 9 k-points) to 92 s (bands at 111 k-points) on 16 vCPUs (AMD EPYC), summing to 3.0 min.", "Together these used 5.3 vCPU-hours."]}}